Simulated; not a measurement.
{"formula": "ScAlTeO6", "space_group": "P-31c", "property": "point defect", "of": {"defect": "Te vacancy"}, "method": {"name": "r²SCAN supercell at one k-point, searched from several starting structures in PBEsol, corrected for its size, and set against HSE06's band edges", "program": "VASP 6.6.1, with our DFT code for the band edges and the permittivity, and pydefect 0.10.1 for the correction", "known_error": "This sort of defect wasn't checked systematically, but donors' levels deeper than 0.1 eV were 0.4 eV from measured ones on average, and anion vacancies' 0.6 eV, and localised holes were up to 0.8 eV too deep; formation energies were 0.5 eV off for Schottky and Frenkel pairs, nearly all in halides, and a like calculation of neutral oxygen vacancies was 0.8 eV off."}, "notes": ["Charges from +4 to −6 were calculated, in a supercell of 72 atoms whose images lie 9.9 Å apart. There, at one mean-value k-point, away from Γ, VASP relaxed 80 defect structures with PBEsol, and then, with r²SCAN, the best at each charge that the defect held. A relaxation stops, often at its first step in the second functional, once it is predicted to gain under 4 meV more in the first or 8 meV in the second, and that gain is counted. One that runs out of steps may have up to 50 meV left. The size correction (after Kumagai and Oba) uses a static permittivity of 13.3 to 13.4 by axis.", "The remaining notes are on the crystal's structure and ground state.", "The gap in r²SCAN is typically 20 to 30% too narrow, by our tests."], "caution": "Some of these results are doubtful; see the notes after them.", "values": {"host_band_gap_eV": 5.29, "stable_charges": [4, 3, 2, 1, 0, -1, -2, -4, -5, -6], "further_charges_may_be_stable": true, "transition_levels": [{"charges": "+4/+3", "above_valence_band_eV": 0.41, "below_conduction_band_eV": 4.89}, {"charges": "+3/+2", "above_valence_band_eV": 1.3, "below_conduction_band_eV": 3.99}, {"charges": "+2/+1", "above_valence_band_eV": 1.59, "below_conduction_band_eV": 3.71}, {"charges": "+1/0", "above_valence_band_eV": 1.93, "below_conduction_band_eV": 3.36}, {"charges": "0/-1", "above_valence_band_eV": 2.62, "below_conduction_band_eV": 2.68}, {"charges": "-1/-2", "above_valence_band_eV": 2.63, "below_conduction_band_eV": 2.67}, {"charges": "-2/-4", "above_valence_band_eV": 3.0, "below_conduction_band_eV": 2.29}, {"charges": "-4/-5", "above_valence_band_eV": 3.47, "below_conduction_band_eV": 1.83}, {"charges": "-5/-6", "above_valence_band_eV": 3.66, "below_conduction_band_eV": 1.63, "kind": "hole localised at the defect"}], "formation_energy_with_fermi_level_at_valence_band_top_eV": {"+4": 4.69, "+3": 5.09, "+2": 6.39, "+1": 7.98, "0": 9.91, "-1": 12.53, "-2": 15.16, "-3": 18.19, "-4": 21.16, "-5": 24.62, "-6": 28.28}, "formation_energy_with_fermi_level_in_mid_gap_eV": 9.86, "growth_for_these_energies": {"favours_the_defect": "most", "chemical_potentials_from_elements_at_0_K_eV": {"Te": -1.47}, "in_equilibrium_with": ["the phases into which the crystal would decompose, in its place", "O₂ gas at 1000 K and 1 bar", "solid Sc₂TeO₆ from the Materials Project", "solid Sc₆TeO₁₂ (structure by analogy)"]}, "opposite_growth": {"chemical_potentials_from_elements_at_0_K_eV": {"Te": -0.26}, "in_equilibrium_with": ["the phases into which the crystal would decompose, in its place", "solid Sc₂TeO₆ from the Materials Project", "solid Sc₆TeO₁₂ (structure by analogy)", "solid Sc₂Te₅O₁₃ from the Materials Project"], "adds_to_formation_energy_eV": 1.21}, "unpaired_electrons": {"+4": 0, "+3": null, "+2": 2, "+1": 1, "0": 0, "-1": 1, "-2": 0, "-4": 0, "-5": 1, "-6": 0}, "capture_of_a_carrier": {"charge_before": -1, "captures": "electron", "zero_phonon_line_eV": 2.67, "relaxation_energy_eV": 1.16, "mean_phonon_energy_meV": 63, "huang_rhys_factor": 18.3, "classical_barrier_to_nonradiative_capture_eV": 0.49, "emission_peak_if_radiative_eV": 1.51, "emission_width_at_300_K_eV": 0.7}}, "structure": {"cell": {"a": 4.957, "c": 9.149}, "sites": [["Sc", "2b", 0, 0, 0], ["Al", "2c", "1/3", "2/3", 0.25], ["Te", "2d", "2/3", "1/3", 0.25], ["O", "12i", 0.0026, 0.355, 0.1361]], "relaxed_in": "r²SCAN", "starting_structure": "a calculated one from the Alexandria database"}, "ground_state": {"method": "r²SCAN", "program": "our DFT code", "energy_above_hull_meV_per_atom": 24, "magnetic_order": "none"}, "notes_on_the_results": {"notes": ["Aligned by the mean electrostatic potential, HSE06's valence-band top lies 0.84 eV below r²SCAN's, and its conduction-band bottom 0.46 eV above r²SCAN's, whose gap is 3.99 eV with the supercell's settings. These values leave out spin–orbit coupling, which hardly changes the ground state's gap. Unless it is said below, a deep level stays put while those edges move, so its depth changes by that edge's shift.", "The level (−2/−4) takes more than one electron at once, but there the charge −3 lies 0.03 eV higher, so near that a negative U isn't shown. At the level (−5/−6) the hole is localised on a single O (one with 1 Al and 1 Sc neighbours). Its energy is taken from the orbital that it empties, in the distorted cell with that orbital filled, since r²SCAN would spread it out, and moves with the valence-band top from r²SCAN to HSE06.", "At a charge of −6, its 6 nearest O (at first 1.92 Å away) move about 0.25 Å outwards. At a charge of −4, its 6 nearest O (at first 1.92 Å away) move by up to 0.3 Å outwards and 0.2 Å inwards, and two O have formed a bond of 1.48 Å. At a charge of −2, one O atom nearby moves 1.7 Å, into the empty site, and then has 2 O at 1.43 to 1.51 Å. At a charge of −1, with one unpaired electron and 90% of the atoms' spin on two O, one O atom nearby moves 1.6 Å, into the empty site, and then has 2 O at 1.43 to 1.50 Å. At a charge of 0, its 6 nearest O (at first 1.92 Å away) move about 0.15 Å inwards, and 6 atoms have between them formed 3 O–O bonds of 1.48 Å. At a charge of −5 the defect has the localised hole. 76% of its orbital is on one O, with 7% on one Sc nearby. The O's bond to Al, of 1.75 Å, lengthens by 0.09 Å, and its bond to Sc, of 1.82 Å, lengthens by 0.21 Å.", "These energies put the crystal 24 meV per atom above its competing phases of other formulas, which is within the functional's error, so it is taken as level with them, which narrows the chemical potentials' range or fixes them.", "At a charge of −1 the defect can capture an electron from the conduction-band bottom, which frees 2.67 eV. The atoms then move, by 1.7 amu^½ Å in mass-weighted distance, and give 1.16 eV to phonons, so the emission peaks at 1.51 eV. Of that relaxation, 0.39 eV is the correction for the cell's size, mostly for the ions' polarisation beyond it. The motion and its forces are only those within the cell. By the forces that set off that motion, the phonons' mean energy is 63 meV, and so the Huang–Rhys factor is 18. That makes the band 0.64 eV wide at half its height in the cold, and 0.70 eV at 300 K. The two states' parabolas cross 0.49 eV up, which is the classical barrier to capture without light. Any error in HSE06's gap passes into these energies. Stiff modes rule the phonons' mean energy, so the Huang–Rhys factor is a lower bound. The electron is taken from its band's edge, though by this method it first traps itself in this crystal, by 0.85 eV, which would lower the zero-phonon line by as much. In our tests in GaN, this method's emission peaks were 0.15 to 0.9 eV too low.", "At a charge of 0 at least one starting structure didn't settle, or rearranged the whole cell, and is left out. At a charge of −4 or above, the vacancy's holes can bond the anions around it in many ways. So further starting structures brought those anions together, or moved one towards the empty site. The most promising new structures, if any, were also relaxed in r²SCAN, and count where it finds them clearly lower. A still lower one isn't ruled out. The spin isn't settled, since with one unpaired electron the charge of +3 lies only about 0.01 eV higher than with three. At a charge of −6 the correction for the cell's size is 8.1 eV. It takes the charge as a point, and hasn't been tested here at so high a charge, so what rests on that state is less sure than usual.", "With the Fermi level at the conduction-band bottom, Al on Te's site and a distant vacancy of Al together cost 5.6 eV less, so there this vacancy may turn into such a pair. By this method a hole also traps itself in the perfect crystal, by 0.75 eV, so no more than the rest of its depth binds it to the defect.", "O₂ is taken as no richer than at 1000 K and 1 bar, and all else is at 0 K. With the Fermi level less than 0.58 eV below the conduction-band bottom its energy is below zero, so it would form until it had pushed the Fermi level back.", "The size correction reaches 8.1 eV, so the energy at a charge of −2, −3, −4 and −6 is less sure. The level (+4/+3) lies inside r²SCAN's own valence band, and would leave the gap if it moved with that edge to HSE06's. By this method, the last hole at a charge of +4 is bound hardly more deeply, if at all, than one that traps itself in the perfect crystal, which gains 0.75 eV with its self-interaction avoided. So it may belong or pass to the host, and that charge may not be stable. The charges −1 and −5 are stable by 0.10 eV at most, which is within this method's error, so they may not all be stable. Its structure at a charge of +4, +3, +2 and +1 isn't described here, and may differ by bonds that are broken or made. Only the nearest neighbours are listed, so longer bonds may be left out. HSE06 often makes so wide a gap too narrow, by a few tenths of an eV or, in the widest, by over 2 eV, so levels may lie further from one edge or both than is given, and one just inside the true gap may be missed. The edges' error also passes into the formation energies of charged states, and of those with a shallow or localised carrier."]}, "run_times": {"this_property": ["Our DFT code, r²SCAN single point (18 atoms, 75 k-points): 7 s on 4 vCPUs (AMD EPYC).", "Our DFT code, HSE06 single point with band energies (18 atoms, 32 k-points, bands at 3 k-points): 35 s on 16 vCPUs (AMD EPYC).", "Our DFT code, r²SCAN single point with band energies (18 atoms, 144 k-points, bands at 4 k-points): 12 s on 4 vCPUs (AMD EPYC).", "Our DFT code, r²SCAN DFPT Γ-point phonons, permittivity and Born charges with their ground state (18 atoms, 75 k-points, further k-points of its own for the field's response): 35 s on 16 vCPUs (AMD EPYC).", "pydefect, finite-size charge corrections, 103 runs: 1 to 3 s each on 4 vCPUs, summing to 3.8 min.", "Its runs, timed or not, include those on the perfect crystal, and any on an element, but not those behind its hull of competing phases."]}}